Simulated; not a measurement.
{"formula": "Ag2SnTe2S", "space_group": "Cmc2_1", "property": "spontaneous polarisation and its reversal", "method": {"name": "r²SCAN+rVV10, with a search for a non-polar structure from which the Berry phase could be followed, at 0 K", "program": "The DFT code, with our own scripts for that search", "known_error": "In our tests on eight crystals a second program repeated the reference's energy within about 4 meV per atom, but those references all had sound paths to their crystals, and lay less than 200 meV per atom above them."}, "notes": ["The reference was relaxed with its symmetry held, and is given with its own axes, origin and order of sites.", "The search went on to far references, which take a large shear, or a shift of over 1.2 Å for some atom or 0.56 Å as a root mean square.", "Of four far references that were found, DFT was given only the two that a learned potential, PET-OMat, chose after relaxing each itself. No value here is the potential's.", "The values leave out spin–orbit coupling.", "The remaining notes are on the crystal's structure and ground state.", "r²SCAN+rVV10 puts Cu's and Ag's filled d levels too high, so such a compound's gap is typically 0.6 to 1.1 eV too narrow, and can close."], "caution": "Some of these results are doubtful; see the notes after them.", "structure": {"cell": {"a": 13.343, "b": 7.507, "c": 7.085}, "sites": [["Ag", "8b", 0.1448, 0.1743, 0], ["Sn", "4a", 0, 0.3425, 0.4975], ["Te", "8b", 0.1694, 0.1762, 0.6142], ["S", "4a", 0, 0.3503, 0.1368]], "relaxed_in": "r²SCAN+rVV10", "starting_structure": "a calculated one from the Alexandria database"}, "values": {"spontaneous_polarisation_μC_per_cm2": null, "switching_barrier_upper_bound_meV_per_atom": null, "polar_well_depth_upper_bound_meV_per_atom": -23.2, "ideal_switching_field_upper_bound_MV_per_cm": null, "reference_energy_above_the_crystal_meV_per_atom": -23.2, "reference_structure": {"space_group": "Cmcm", "cell": {"a": 17.51, "b": 5.76, "c": 5.714}, "sites": [["Ag", "8g", 0.1577, 0.2471, 0.25], ["Sn", "4c", 0, 0.7717, 0.25], ["Te", "8g", 0.1699, 0.7456, 0.25], ["S", "4c", 0, 0.2321, 0.25]]}}, "ground_state": {"method": "r²SCAN+rVV10", "program": "dft", "energy_above_hull_meV_per_atom": 72, "magnetic_order": "none"}, "notes_on_the_results": {"notes": ["No polarisation or barrier is given. The reference is a non-polar structure halfway to the reversed crystal, but it has no gap, or one under 0.15 eV, in r²SCAN+rVV10 (whose gaps are usually too narrow). Each atom is taken straight to a nearby place of its kind in the reversed copy, so routes on which a group turns far, and most on which layers slide, aren't tried.", "A far one, in space group I4/mmm, lies 22.1 meV per atom below the crystal. It gives no polarisation, since it has no gap, or one under 0.15 eV, in r²SCAN+rVV10 (whose gaps are usually too narrow).", "The reference lies below the crystal, so the crystal is at best metastable."]}, "run_times": {"this_property": ["r²SCAN+rVV10 relaxation, 8 runs (12 atoms): from 19 s (160 k-points, 6 steps) to 39 s (60 k-points, 23 steps) on 16 vCPUs (AMD EPYC), summing to 3.5 min.", "r²SCAN+rVV10 single point, 3 runs (12 atoms, 288 k-points): 13 to 23 s each on 16 vCPUs (AMD EPYC), summing to 51 s.", "The learned potential PET-OMat, screening of polarisation-switching paths (12 atoms, 4 paths): 37 s on 4 vCPUs (AMD EPYC).", "Together these used 71 vCPU-minutes."]}}